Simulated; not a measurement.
{"formula": "C12H10Br2O3", "space_group": "P-1", "property": "effective masses", "method": {"name": "r²SCAN+rVV10 without spin–orbit coupling or phonons, as the bare bands' conductivity masses, averaged over each edge's carriers at 300 K", "program": "The DFT code and BoltzTraP2 26.3.1"}, "notes": ["A carrier's mass is the harmonic mean over directions.", "The distance to the next band is the least at one k-point, among the states within 0.1 eV of the edge.", "Coordinates of k are in the reciprocal axes of the conventional cell.", "The remaining notes are on the crystal's structure and ground state.", "In a crystal of molecules, the gap in r²SCAN+rVV10 was typically 35 to 45% narrower than by G₀W₀ in our tests."], "caution": "Some of these results are doubtful; see the notes after them.", "structure": {"cell": {"a": 6.144, "b": 8.031, "c": 11.532, "alpha": 91.06, "beta": 96.02, "gamma": 89.34}, "sites": [["C", "2i", 0.0648, 0.163, 0.3041], ["C", "2i", 0.1168, 0.8157, 0.8965], ["C", "2i", 0.1095, 0.2077, 0.1783], ["C", "2i", 0.1335, 0.3115, 0.3774], ["C", "2i", 0.1857, 0.8694, 0.7128], ["C", "2i", 0.1882, 0.3864, 0.1876], ["C", "2i", 0.1895, 0.2523, 0.8396], ["C", "2i", 0.2007, 0.9674, 0.8321], ["C", "2i", 0.2001, 0.4342, 0.3126], ["C", "2i", 0.2669, 0.6812, 0.8576], ["C", "2i", 0.305, 0.7119, 0.7478], ["C", "2i", 0.404, 0.193, 0.9026], ["H", "2i", 0.1073, 0.8333, 0.9897], ["H", "2i", 0.127, 0.3169, 0.471], ["H", "2i", 0.106, 0.3468, 0.8878], ["H", "2i", 0.1496, 0.0492, 0.3348], ["H", "2i", 0.2072, 0.2942, 0.7513], ["H", "2i", 0.236, 0.1267, 0.1469], ["H", "2i", 0.3235, 0.5758, 0.9099], ["H", "2i", 0.3917, 0.6354, 0.6894], ["H", "2i", 0.4043, 0.2024, 0.9973], ["H", "2i", 0.4529, 0.7453, 0.1242], ["O", "2i", 0.0596, 0.1043, 0.8346], ["O", "2i", 0.2314, 0.4735, 0.1082], ["O", "2i", 0.4128, 0.0203, 0.8679], ["Br", "2i", 0.3007, 0.9872, 0.5878], ["Br", "2i", 0.3011, 0.644, 0.3675]], "relaxed_in": "r²SCAN+rVV10", "starting_structure": "a measured one from the Crystallography Open Database"}, "values": {"electron_mass_mₑ": 8.9, "electron_masses_by_direction_mₑ": {"at 9° from c": 6.1, "at 16° from b": 9.7, "at 16° from the normal to the bc plane": 14}, "electron_density_of_states_mass_mₑ": 8.7, "effective_density_of_conduction_states_at_300_K_per_cm3": 6.4e+20, "conduction_bottom_at": "near k = (−0.33, 0.11, 0.01)", "distance_to_the_next_conduction_band_eV": 0.0, "hole_mass_mₑ": 6.1, "hole_masses_by_direction_mₑ": {"at 21° from [110]": 2.8, "at 16° from c": 11, "at 28° from the normal to the bc plane": 24}, "hole_density_of_states_mass_mₑ": 7.8, "effective_density_of_valence_states_at_300_K_per_cm3": 5.5e+20, "valence_top_at": "zone-boundary point k = (0.5, 0.5, 0)", "distance_to_the_next_valence_band_eV": 0.0}, "ground_state": {"method": "r²SCAN+rVV10", "program": "dft", "energy_above_hull_meV_per_atom": 318, "magnetic_order": "none"}, "notes_on_the_results": {"notes": ["HSE06 puts the valence top at zone-boundary point k = (0, 0.5, −0.5), so the holes' masses may differ from these.", "The remaining notes are on the crystal's structure and ground state.", "Its volume ends 6% smaller than in the measured structure from which it began. The calculation leaves out thermal and zero-point expansion."], "on_the_method": {"known_error": "We have no test on crystals of molecules or on bands as narrow as its electrons' and holes', whose masses depend strongly on the functional, and whose real carriers often hop as small polarons."}}, "run_times": {"this_property": ["r²SCAN+rVV10 single point with band energies, 6 runs (54 atoms, 16 k-points): from 13 s (bands at 2 k-points) to 97 s (bands at 320 k-points) on 16 vCPUs (Intel Xeon), summing to 4.7 min.", "BoltzTraP2, band interpolation and Boltzmann transport (54 atoms, 6 bands, 576 irreducible k-points): 5 s on 4 vCPUs (AMD EPYC).", "Together these used 76 vCPU-minutes."]}}